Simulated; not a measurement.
{"formula": "CuWO4", "space_group": "P-1", "property": "core-level shift in X-ray photoemission", "of": {"line": "O 1s", "reference": "IrO₂, in space group 136"}, "method": {"name": "r²SCAN without spin–orbit coupling, with a core electron taken out of one atom in a supercell of 96 atoms, and the valence electrons relaxed (ΔSCF). Our own script subtracts the reference crystal's result", "program": "VASP 6.6.1, with our DFT code and pydefect 0.10.1 for a charged supercell's images", "known_error": "Our only tests on magnets were ten lines of Fe, Co, Ni, NiO, Co₃Sn₂S₂, CuBi₂O₄ and VN (to which r²SCAN gives moments), of which divalent Cu's lay 1.5 eV below the measured one, and the others from 0.7 below to 0.4 above, while in ionic oxides without moments most lines were about 1 eV too high."}, "notes": ["The spins were started in the crystal's antiferromagnetic order. The reference, IrO₂, is calculated with no moments allowed, so any shift includes what the moments themselves do.", "The hole leaves the supercell charged. The screening part includes a correction of +0.35 eV for its periodic images, with the electrons' permittivity of 4.6 to 6.5 that our DFT code gives in PBEsol+U.", "Counted from the valence band's top, as the known error's measurements of such crystals are too, a shift tells as much of that top as of the atom's charge. Counted from the Fermi level, as most spectra are, the line would lie higher by up to that top's real distance from the conduction band. The top is r²SCAN's, whose error differs between kinds of state, so a small shift between two crystals with unlike tops may be the functional's.", "The sites of O are numbered as the structure lists them, and a value without a site is the mean over its atoms.", "A positive shift is a higher binding energy than the reference's. The initial-state part is from the level's depth in the ground state, and the screening part is positive where the hole is screened less well than in the reference. Satellites, vibrations and surfaces are left out.", "The level's depth is from the crystal's own cell, and the screening part from two runs of the supercell with the same settings, with the hole and without. There the hole's atom is a species of its own, and the others may have softer PAW files.", "The reference was calculated at its measured structure.", "The remaining notes are on the crystal's structure and ground state.", "r²SCAN can choose the wrong magnetic order, or give one to a crystal that really has none."], "caution": "The crystal's structure or ground state is in some doubt; see the notes after the results.", "structure": {"cell": {"a": 4.72, "b": 4.874, "c": 5.874, "alpha": 87.78, "beta": 82.03, "gamma": 86.96}, "sites": [["Cu", "2i", 0.0065, 0.2476, 0.3447], ["W", "2i", 0.4779, 0.2551, 0.8279], ["O", "2i", 0.2348, 0.9036, 0.3806], ["O", "2i", 0.2491, 0.4297, 0.649], ["O", "2i", 0.2832, 0.9485, 0.911], ["O", "2i", 0.2858, 0.4289, 0.1206]], "relaxed_in": "r²SCAN", "starting_structure": "a measured one from the Crystallography Open Database"}, "values": {"binding_energy_from_the_valence_band_top_eV": 528.83, "binding_energy_shift_eV": -1.17, "initial_state_part_eV": -2.23, "screening_part_eV": 1.07, "binding_energy_from_the_valence_band_top_by_site_eV": {"O1": 528.97, "O2": 529.04, "O3": 528.6, "O4": 528.73}, "binding_energy_shift_by_site_eV": {"O1": -1.03, "O2": -0.96, "O3": -1.4, "O4": -1.27}, "initial_state_part_by_site_eV": {"O1": -2.07, "O2": -2.0, "O3": -2.45, "O4": -2.41}, "screening_part_by_site_eV": {"O1": 1.04, "O2": 1.04, "O3": 1.04, "O4": 1.14}, "counted_from": "the valence band's top", "reference_counted_from": "the Fermi level"}, "ground_state": {"method": "r²SCAN", "program": "our DFT code", "energy_above_hull_meV_per_atom": 4, "magnetic_order": "antiferromagnetic"}, "repeats": [{"of": "a core-hole calculation", "report": ["Binding energies of O 1s by our DFT code in r²SCAN, with a hole in the same supercell and on the same scale: O1 528.90, O2 529.00, O3 528.57, O4 528.69 eV. Their zero is corrected by VASP's finer mesh of k-points, so this doesn't check where that lies. Less VASP's initial-state estimate, they leave a mean screening shift of +1.02 eV. Whether the crystal is treated as a metal is taken from VASP, and our DFT code's run isn't checked for keeping the moments that it was started with.", "The second screening shift is our DFT code's whole shift less VASP's initial-state estimate, so it includes any difference between the codes' ground-state levels."], "run_times": {"this_calculation": ["Our DFT code, r²SCAN ΔSCF core-level binding energy from a ground state and a spin-polarised core-hole run (48 atoms, 75 k-points): 2.8 min on 16 vCPUs (Intel Xeon)."]}}], "notes_on_the_results": {"notes": ["The remaining notes are on the crystal's structure and ground state.", "Without a U, the gap in r²SCAN of a compound with moments on an open d shell can be several times too narrow."]}, "run_times": {"this_property": ["Our DFT code, PBEsol+U DFPT permittivity and Born charges with their ground state (24 atoms, 80 k-points, further k-points of its own for the field's response, spin-polarised): 98 s on 16 vCPUs (AMD EPYC).", "pydefect, image-charge correction: 2 s on 4 vCPUs (AMD EPYC).", "Its runs, timed or not, include those on its reference."]}}